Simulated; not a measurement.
{"formula": "Zr3Co2RhGa3", "space_group": "P-62m", "property": "electric field gradients and quadrupole couplings", "method": {"name": "r²SCAN", "program": "dft", "known_error": "In our tests on 74 crystals, none a known magnet or with a U, 83 quadrupole couplings lay typically 10% from the measured ones, but small ones can be far off, and in four salts with nearly degenerate d orbitals Fe's Mössbauer splittings were mostly 1.6 to 3 times too large."}, "notes": ["The gradients are for atoms at rest. Vzz is the tensor's principal value of largest size. A coupling is the size of eQVzz/h, for the isotope's tabulated quadrupole moment Q (Stone, IAEA, INDC(NDS)-0833, 2021).", "The gradients are those of the magnetic state, whose order, uneven filling of the orbitals or slight distortion can give a site a gradient or an asymmetry that the structure's symmetry forbids. Where it makes a site's atoms differ, the largest is given. An NQR line leaves out the hyperfine field of that order, which would split it.", "The remaining notes are on the crystal's structure and ground state.", "r²SCAN puts the magnetic metals Cr, Fe and Co too low in energy beside many of their compounds, so one that has been made can seem unstable, most of all where that element is among its competing phases.", "r²SCAN can give a metal moments that are too large, or that the real one lacks, and can choose the wrong order."], "caution": "Some of these results are doubtful; see the notes after them.", "values": {"sites": {"Zr": {"Vzz_1e21_V_per_m2": 2.81, "asymmetry": 0.17, "isotope": "91Zr", "quadrupole_coupling_size_MHz": 12.0, "highest_NQR_line_MHz": 3.57}, "Co": {"Vzz_1e21_V_per_m2": 8.93, "asymmetry": 0.0, "isotope": "59Co", "quadrupole_coupling_size_MHz": 90.7, "highest_NQR_line_MHz": 19.4}, "Rh": {"Vzz_1e21_V_per_m2": 9.67, "asymmetry": 0.0}, "Ga": {"Vzz_1e21_V_per_m2": 3.89, "asymmetry": 0.24, "Vzz_axis": "along c", "isotope": "69Ga", "quadrupole_coupling_size_MHz": 16.1, "highest_NQR_line_MHz": 8.11}}}, "structure": {"cell": {"a": 7.053, "c": 3.344}, "sites": [["Zr", "3f", 0.4022, 0, 0], ["Co", "2d", "1/3", "2/3", 0.5], ["Rh", "1a", 0, 0, 0], ["Ga", "3g", 0.7256, 0, 0.5]], "relaxed_in": "r²SCAN", "starting_structure": "a calculated one from the Open Quantum Materials Database"}, "ground_state": {"method": "r²SCAN", "program": "dft", "energy_above_hull_meV_per_atom": 7, "magnetic_order": "antiferromagnetic"}, "notes_on_the_results": {"notes": ["By Löwdin's projections, Ga's p orbital along the axis of Vzz holds 0.78 electrons, and the two across it 0.87 each on average. These counts move charge from anions to cations, so they compare only between sites with like neighbours, and to about 0.03 electron. In our tests an imbalance of under 0.2 electron followed the gradient poorly.", "At Zr, Co and Rh, a coarser mesh of k-points may change the gradient by up to a quarter, or by 0.04 × 10²¹ V/m² where it is small."]}, "run_times": {"this_property": ["r²SCAN single point with electric field gradients, 2 runs (9 atoms, spin-polarised): 99 s (1,539 k-points) and 3.3 min (3,456 k-points) on 16 vCPUs (AMD EPYC).", "r²SCAN single point (9 atoms, 735 k-points, spin-polarised): 46 s on 16 vCPUs (AMD EPYC).", "Together these used 91 vCPU-minutes."]}}